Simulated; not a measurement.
{"formula": "ZnS", "space_group": "P6_3mc", "property": "point defect", "of": {"defect": "In on Zn's site", "site": ["Zn", "2a", 0, 0, 0]}, "method": {"name": "DD-RSH-CAM supercell at one k-point, with the atoms relaxed from where r²SCAN left them after a search in PBEsol, and corrected for its size, with r²SCAN's changes of energy in a larger supercell of 112 atoms", "program": "VASP 6.6.1, with our DFT code for the band gap and the permittivities, and pydefect 0.10.1 for the correction", "known_error": "Seventeen donors' levels were 0.19 eV from measured ones on average, but the six deeper than 0.1 eV were 0.4 off and the worst 1.7; those tests had no larger supercell and no relaxation in the hybrid."}, "notes": ["Only the nearest neighbours are listed, so longer bonds may be left out. An element's sites are numbered in the order in which the structure lists them.", "The remaining notes are on the crystal's structure and ground state.", "The gap in r²SCAN is typically 20 to 30% too narrow, by our tests."], "caution": "Some of these results are doubtful; see the notes after them.", "structure": {"cell": {"a": 3.809, "c": 12.466}, "sites": [["Zn", "2a", 0, 0, 0], ["Zn", "2b", "1/3", "2/3", 0.2499], ["S", "2a", 0, 0, 0.1871], ["S", "2b", "1/3", "2/3", 0.4375]], "relaxed_in": "r²SCAN", "starting_structure": "a measured one from the Crystallography Open Database"}, "values": {"host_band_gap_eV": 4.12, "stable_charges": [1, -1], "further_charges_may_be_stable": true, "transition_levels": [{"charges": "+1/-1", "above_valence_band_eV": 3.69, "below_conduction_band_eV": 0.44}]}, "ground_state": {"method": "r²SCAN", "program": "our DFT code", "energy_above_hull_meV_per_atom": 0, "magnetic_order": "none"}, "notes_on_the_results": {"notes": ["Charges from +1 to −1 were calculated, in a supercell of 56 atoms whose images lie 10.1 Å apart. There, at one mean-value k-point, away from Γ, VASP relaxed 22 defect structures with PBEsol, and then, with r²SCAN, the best at each charge that the defect held. A relaxation stops, often at its first step in the second functional, once it is predicted to gain under 4 meV more in the first or 8 meV in the second, and that gain is counted. One that runs out of steps may have up to 50 meV left. The size correction (after Kumagai and Oba) uses a static permittivity of 8.4 to 8.6 by axis. Each of two sites of Zn had its own search through the charges. The numbers here are for the site Zn1, on which the defect costs least in r²SCAN, to within 0.05 eV, at a charge of 0.", "VASP then relaxed the perfect cell and four of the defect's structures in DD-RSH-CAM, on the same lattice. The perfect cell's atoms moved by up to 0.01 Å, which gained 0.01 eV, and the defect's structures were given the same moves beforehand. The valence-band top is the perfect cell's highest level, moved by r²SCAN's step from its k-point to the true top, and the gap of 4.1 eV is DD-RSH-CAM's by our DFT code. DD-RSH-CAM's share of exact exchange falls from 100% at short range to 18% at long range, which is the inverse of the crystal's electronic permittivity, and is half way between at 0.4 Å.", "With r²SCAN, VASP also relaxed the states that are stable or nearly so in a larger supercell, of 112 atoms whose images lie 13.2 Å apart, and corrected them likewise. That changed their energies by 0.00 eV at +1, 0.00 eV at 0 and +0.03 eV at −1. DD-RSH-CAM wasn't run in that cell, and its energies at those charges are given the same changes.", "As the Fermi level rises through the gap, the defect's charge goes from +1 to −1. (+1/−1) lies 3.69 eV above the valence-band top and 0.44 eV below the conduction-band bottom. It takes more than one electron at once, but there the charge 0 lies 0.02 eV higher, so near that a negative U isn't shown.", "Counting from the valence-band top, the study from r²SCAN's energies, in HSE06's gap of 3.4 eV, has (+1/0) at 2.72 eV. That puts (+1/0) 0.69 eV below HSE06's conduction-band bottom. That study's energy at a charge of 0 isn't plain r²SCAN's, whose self-interaction tends to spread a carrier. The trapped electron's energy is taken from its orbital, as calculated in the same structure without that carrier. Not all of that study's levels are settled.", "At a charge of +1, it has 4 S at 2.44 Å, where Zn had 4 S at 2.33 Å. At a charge of −1, it has 4 S at 2.68 to 2.95 Å and 1 Zn at 3.15 Å, where Zn had 4 S at 2.33 Å, and lies 0.7 Å off the site, and one S atom has moved 1.1 Å away from the defect's site.", "The defect's own relaxation in DD-RSH-CAM gained 0.03 eV at +1, 0.04 eV at 0 and 0.06 eV at −1. With self-interaction taken out, the study in r²SCAN traps an electron 0.69 eV from the conduction-band bottom, at a charge of 0. Methods can differ by half an eV or more on such a carrier, even on one structure.", "The following capture's numbers are only for information, and aren't settled, since one of its two states isn't counted as stable. At a charge of −1 the defect can capture a hole from the valence-band top, which frees 3.67 eV. The atoms then move, by 7.9 amu^½ Å in mass-weighted distance, and give 0.98 eV to phonons, so the emission peaks at 2.69 eV. Of that relaxation, 0.13 eV is the correction for the cell's size, mostly for the ions' polarisation beyond it. The motion and its forces are only those within the cell. By the forces that set off that motion, the phonons' mean energy is 23 meV, and so the Huang–Rhys factor is 42. That makes the band 0.36 eV wide at half its height in the cold, and 0.55 eV at 300 K. The two states' parabolas cross 1.9 eV up, which is the classical barrier to capture without light. Any error in DD-RSH-CAM's gap passes into these energies. This capture is at the level (0/−1), 3.67 eV above the valence-band top and 0.46 eV below the conduction-band bottom. That isn't among the levels above, since the state at a charge of 0 misses being stable by 0.02 eV where it comes nearest. In that state, with one unpaired electron and 45% of the atoms' spin on one In, it has 4 S at 2.58 Å, where Zn had 4 S at 2.33 Å.", "The levels on the other site are only for information, and are from r²SCAN's energies in the first supercell, counted from HSE06's valence-band top. On Zn2 it costs as much in mid-gap, and has (+1/0) at 2.75 eV.", "No starting structure put a second electron into the first one's distortion, so a state with two may lie lower than any here, which would deepen its level or add one.", "Another form of this crystal is 1 meV per atom lower, so this one may be unstable to a distortion that this supercell can't hold."]}, "run_times": {"this_property": ["Our DFT code, r²SCAN DFPT permittivity and Born charges with their ground state (8 atoms, 147 k-points, further k-points of its own for the field's response): 12 s on 16 vCPUs (AMD EPYC).", "Our DFT code, RPA@r²SCAN dielectric matrix at one q-point with its ground state (8 atoms, 4 k-points, 653 empty bands, 150 eV screening cutoff): 5 s on 16 vCPUs (AMD EPYC).", "Our DFT code, DD-RSH-CAM single point (8 atoms, 72 k-points): 16 s on 16 vCPUs (AMD EPYC).", "Our DFT code, r²SCAN single point (8 atoms, 72 k-points): 7 s on 4 vCPUs (AMD EPYC).", "Our DFT code, HSE06 single point (8 atoms, 72 k-points): 16 s on 16 vCPUs (AMD EPYC).", "Our DFT code, r²SCAN single point with band energies (8 atoms, 192 k-points, bands at 4 k-points): 6 s on 4 vCPUs (AMD EPYC).", "Our DFT code, r²SCAN DFPT Γ-point phonons, permittivity and Born charges with their ground state (8 atoms, 147 k-points, further k-points of its own for the field's response): 23 s on 16 vCPUs (AMD EPYC).", "pydefect, finite-size charge corrections, 37 runs: 2 to 4 s each on 4 vCPUs (AMD EPYC), summing to 96 s.", "Its runs, timed or not, include those on the perfect crystal, and the semilocal search for the defect's structures."]}}